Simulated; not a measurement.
{"formula": "Pd3Pt", "space_group": "Cmmm", "property": "magnetic moments under pressure", "method": {"name": "r²SCAN, from cells of slightly less and more volume with the shape and atoms relaxed, at 0 K", "program": "dft", "known_error": "In our tests of r²SCAN on three strongly magnetic metals, the net moment's fall with pressure was within 12% of the measured one in two of them, but three times too small in YFe₂, and in 29 crystals whose d ln m/d ln V was 1 or more, another meta-GGA found no magnetic order in half, and typically differed by a factor of two in the rest."}, "notes": ["The values leave out spin–orbit coupling.", "The remaining notes are on the crystal's structure and ground state.", "The magnetic orders were compared without spin–orbit coupling, which is strong on Pt, and can change which is lowest."], "caution": "The crystal's structure or ground state is in some doubt; see the notes after the results.", "structure": {"cell": {"a": 5.54, "b": 7.861, "c": 2.76}, "sites": [["Pd", "2a", 0, 0, 0], ["Pd", "4f", 0.25, 0.25, 0.5], ["Pt", "2b", 0.5, 0, 0]], "relaxed_in": "r²SCAN", "starting_structure": "a calculated one, made by putting other elements into a structure from the Materials Project or the Crystallography Open Database and relaxing it with the learned potential PET-OMat"}, "values": {"log_moment_slope_with_log_volume": 2.46, "hydrostatic_bulk_modulus_GPa": 203}, "ground_state": {"method": "r²SCAN", "program": "dft", "energy_above_hull_meV_per_atom": 0, "magnetic_order": "ferromagnetic"}, "notes_on_the_results": {"notes": ["With 2% less and more volume (steps of 0.02 in ln V), and the shape and atoms relaxed, in the same magnetic order, the pressure changes by +4.27 and −3.84 GPa, which is a bulk modulus of 203 GPa. Each 1% of volume changes a by 0.33%, b by 0.35% and c by 0.32%.", "The integral of the spin density's size, which is 0.44 μB per atom, changes by −5.63% when squeezed and by +4.20% when stretched, so d ln m/d ln V is 2.46. The net moment changes by −0.086 and +0.063 μB per formula unit.", "The remaining notes are on the crystal's structure and ground state.", "DFT often gives a metal weak moments that the real one lacks, so this one's may not be real."]}, "run_times": {"this_property": ["r²SCAN relaxation in a fixed cell, 8 runs (4 atoms, 3,456 k-points, spin-polarised, 1 step): 11 to 34 s each on 16 vCPUs, summing to 2.7 min."]}}